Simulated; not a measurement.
{"formula": "Pd8Ga2Ge", "space_group": "C2/m", "property": "relaxed structure and formation energy", "method": {"name": "r²SCAN", "program": "dft", "known_error": "On alloys and other crystals with few anions or none in our tests, it missed measured formation enthalpies by 0.05 eV per atom and volumes by 1.5% on average. Its competing phases and elements may have used any of our builds. Put on one zero, their energies agreed within 0.13 meV per atom in nine of ten, but about one magnetic run in fifty ended in another state."}, "notes": ["DFT took every step of the relaxation. No distortion of lower symmetry was looked for, except any that an order of spins or orbitals brings, so the crystal may be unstable against one.", "The hull is built from a list of measured and predicted phases of these elements, in the same method. Most of those were relaxed by a learned potential and then loosely by DFT, which in a few left the potential's cell as it was.", "In our tests the cohesive energies of 22 transition metals missed by 0.4 eV per atom on average, and a compound carries its elements' errors in proportion.", "The states at the Fermi level are averaged over about 0.1 eV.", "A label such as Pd1 counts that element's sites, in the structure's order.", "The formation energy is relative to fcc Pd (ferromagnetic in r²SCAN, unlike the real metal; the moments lower that metal by about 10 meV per Pd atom), α-Ga and diamond Ge.", "Our list of phases has no other structure of this formula, so none was compared."], "caution": "Some of these results are doubtful; see the notes after them.", "structure": {"cell": {"a": 15.256, "b": 4.068, "c": 5.595, "beta": 106.19}, "sites": [["Pd", "4i", 0.0984, 0, 0.4445], ["Pd", "4i", 0.1577, 0, 0.9689], ["Pd", "4i", 0.2886, 0, 0.6914], ["Pd", "4i", 0.4758, 0, 0.2378], ["Ga", "4i", 0.3173, 0, 0.2811], ["Ge", "2a", 0, 0, 0]], "relaxed_in": "r²SCAN", "before_relaxation": {"source": "a calculated one from the Alexandria database", "space_group": "C2/m", "cell": {"a": 15.089, "b": 4.131, "c": 5.729, "beta": 106.85}, "sites": [["Pd", "4i", 0.0979, 0, 0.4494], ["Pd", "4i", 0.1598, 0, 0.9643], ["Pd", "4i", 0.2942, 0, 0.6981], ["Pd", "4i", 0.4773, 0, 0.2354], ["Ga", "4i", 0.3174, 0, 0.288], ["Ge", "2a", 0, 0, 0]]}}, "values": {"formation_energy_eV_per_atom": -0.491, "energy_above_hull_meV_per_atom": 31, "cohesive_energy_eV_per_atom": 4.34, "band_gap_eV": 0.0, "states_at_fermi_level_per_eV_per_atom": 0.34, "unenhanced_sommerfeld_coefficient_mJ_per_K2_per_mol_of_atoms": 0.81, "density_g_per_cm3": 10.59, "volume_Å3_per_atom": 15.16, "magnetic_order": "none", "dimensions_of_bonding": 3, "is_polar": false, "nearest_neighbours_Å": {"Pd–Ga": 2.45, "Pd–Ge": 2.46}, "neighbours": {"Pd1": "1 Ge at 2.52 Å, 2 Ga at 2.65 Å and 10 Pd at 2.79 to 3.23 Å", "Pd2": "1 Ge at 2.46 Å, 3 Ga (2 at 2.56 and 1 at 2.57 Å) and 7 Pd at 2.75 to 3.04 Å", "Pd3": "3 Ga (1 at 2.45 and 2 at 2.63 Å) and 8 Pd at 2.75 to 2.95 Å", "Pd4": "1 Ga at 2.50 Å, 2 Ge at 2.51 Å and 8 Pd at 2.79 to 3.11 Å", "Ga": "9 Pd at 2.45 to 2.65 Å", "Ge": "8 Pd (2 at 2.46, 4 at 2.51 and 2 at 2.52 Å) [cube]"}, "shortest_distances_of_other_pairs_Å": {"Ga–Ga": 3.83}, "lowest_mixture_of_other_formulas": [{"formula": "Pd13Ga5", "space_group": "C2/m", "share_of_atoms": 0.545, "formation_energy_eV_per_atom": -0.558, "structure_is_from": "the Materials Project"}, {"formula": "Pd3Ge", "space_group": "Pnma", "share_of_atoms": 0.364, "formation_energy_eV_per_atom": -0.439, "structure_is_by_analogy": true}, {"formula": "Pd2Ga", "space_group": "Pnma", "share_of_atoms": 0.091, "formation_energy_eV_per_atom": -0.645, "structure_is_from": "the Materials Project"}], "energy_above_that_mixture_meV_per_atom": 31}, "notes_on_the_results": {"notes": ["Started from a learned potential's guess instead, DFT relaxes the crystal into another form, which isn't clearly lower.", "No lower state came from starting with parallel spins."]}, "run_times": {"relaxation_and_ground_state": ["The learned potential PET-MAD, first guess at the structure, which DFT may not use (11 atoms): 19 s on 4 vCPUs (AMD EPYC).", "r²SCAN single point, 4 runs (11 atoms): from 11 s (200 k-points, light settings) to 21 s (72 k-points, spin-polarised) on 4 vCPUs (AMD EPYC), summing to 65 s.", "r²SCAN single point, 6 runs (11 atoms): from 9 s (200 k-points, spin-polarised, light settings) to 16 s (576 k-points) on 16 vCPUs (AMD EPYC), summing to 75 s.", "r²SCAN relaxation, 4 runs (11 atoms): from 10 s (100 k-points, 4 steps) to 33 s (576 k-points, 7 steps) on 16 vCPUs (AMD EPYC), summing to 76 s.", "r²SCAN single point with band energies (11 atoms, 280 k-points, bands at 372 k-points): 13 s on 16 vCPUs (AMD EPYC).", "Together these used 49 vCPU-minutes."]}}